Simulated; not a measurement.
{"formula": "CuGeO3", "space_group": "Pmma", "property": "the electronic and static permittivities, Born charges and optical vibrations at Γ", "method": {"name": "the dielectric response, starting from the crystal as relaxed in r²SCAN", "program": "our DFT code", "run_in": "r²SCAN, with HSE06's ε∞", "as_run": ["Our DFT code calculated the vibrations at Γ and the Born charges in r²SCAN, from the forces and the Berry phases with atoms moved, for the relaxed crystal, in its magnetic order. Perturbation theory here doesn't take that functional with spin, so the electronic permittivity is HSE06's, on the same structure. In our tests HSE06's electronic permittivity was 5% below the measured one in MnO, and 7 to 25% below PBEsol+U's in four oxides."], "by_quantity": ["birefringence: HSE06, on the structure from r²SCAN, of the electrons alone, at long wavelengths; in size", "electronic permittivity: HSE06, on the structure from r²SCAN", "refractive index: HSE06, on the structure from r²SCAN, of the electrons alone, at long wavelengths"], "in_general": "Perturbation theory gives the electronic permittivity and, except in most magnets, the Born charges. Where it can't take the ground state's functional, another stands in. Harmonic vibrations give the ions' part. Against measurements, r²SCAN's electronic permittivity was typically 5% off (HSE06's 2%), at worst 31% high or 66% low, and the top frequency 3%. Across 120 crystals, r²SCAN's static permittivity was typically 4% off below 20, and 21% above. Our DFT code gives the electrons' response and force constants. A repeat uses VASP. Our own scripts take slopes where runs give only forces or Berry phases, impose symmetry and sum rules, find the modes, and apply Gonze and Lee's formulas."}, "notes": ["Our DFT code calculated the vibrations at Γ and the Born charges in r²SCAN, from the forces and the Berry phases with atoms moved, for the relaxed crystal, in its magnetic order. Perturbation theory here doesn't take that functional with spin, so the electronic permittivity is HSE06's, on the same structure. In our tests HSE06's electronic permittivity was 5% below the measured one in MnO, and 7 to 25% below PBEsol+U's in four oxides."], "values": {"electronic_permittivity": "3.38 (in HSE06, on the structure from r²SCAN)", "static_permittivity": 6.4, "refractive_index": "1.839 (in HSE06, on the structure from r²SCAN)", "birefringence": "0.166 (in HSE06, on the structure from r²SCAN)", "lowest_optical_vibration_at_Γ_in_cm⁻¹": "43 (in r²SCAN)", "highest_vibration_at_Γ_without_the_longitudinal_shift_in_cm⁻¹": "856 (in r²SCAN)", "highest_vibration_at_Γ_with_the_longitudinal_shift_in_cm⁻¹": 856}, "structure": {"cell": {"a": 8.505, "b": 2.949, "c": 4.845}, "sites": [["Cu", "2a", 0, 0, 0], ["Ge", "2f", 0.25, 0.5, 0.4207], ["O", "2e", 0.25, 0, 0.6258], ["O", "4j", 0.0818, 0.5, 0.2136]], "relaxed_in": "r²SCAN", "starting_structure": "a measured one from the Crystallography Open Database"}, "notes_on_the_results": {"notes": ["Electronic permittivity ε∞, with the ions held: 3.23 along a, 3.77 along b and 3.15 along c, with a mean of 3.38. Well below the gap and above the vibrations, the mean gives a refractive index of 1.839, and the birefringence is 0.166. Light that passes straight through the layers has indices of 1.796 and 1.941, which differ by 0.145.", "Born charges in e, as means over directions: Cu +1.85 (principal values +1.22, +1.90 and +2.43), Ge +3.37 (principal values +2.82, +3.59 and +3.71), O1 −1.88 (principal values −2.61, −1.63 and −1.39), O2 −1.67 (principal values −2.29, −1.71 and −1.02).", "Static permittivity, with the ions free and the cell held: 7.26 along a, 6.49 along b and 5.59 along c, with a mean of 6.45. For a field straight across the layers it is 5.59. Of the 3.07 that the ions add to the mean, 0.60 comes from the vibration at 531 cm⁻¹ (kinetic energy 73% O and 25% Cu), 0.47 from that at 209 cm⁻¹ (55% O and 41% Cu) and 0.40 from that at 311 cm⁻¹ (56% O and 43% Cu). The polar vibrations' mean frequency, weighted by what each adds and taken over inverse squares, is 295 cm⁻¹. That leaves out those under 125 cm⁻¹, which together add only 0.05.", "Optical vibrations at Γ, without the longitudinal shift, run from 43 to 856 cm⁻¹, and number 27. The lowest one's kinetic energy is 61% Cu and 31% O, and the highest one's 86% O and 14% Ge. With the field that a long polar wave brings, the polar vibrations reach 854 cm⁻¹ at most, so the highest frequency is still the 856 of one that isn't polar.", "For comparison, the crystal was relaxed again and calculated wholly in PBEsol, with a U of 7 eV on Cu. Its volume there is 0.7% smaller. That gives a mean electronic permittivity of 4.12 and a static one of 7.68, with the lowest vibration at 33 cm⁻¹."]}, "run_times": {"this_calculation": ["Our DFT code, r²SCAN finite-difference Γ-point phonons with their ground state (20 atoms, 72 k-points, spin-polarised): 11 min on 16 vCPUs (Intel Xeon).", "Our DFT code, r²SCAN single point with Berry-phase polarisation, 13 runs (20 atoms, 120 k-points, spin-polarised): 49 s to 2.8 min each on 16 vCPUs, summing to 23 min.", "Our DFT code, HSE06 single point (20 atoms, 16 k-points, spin-polarised): 2.2 min on 16 vCPUs (Intel Xeon).", "Our DFT code, HSE06 DFPT permittivity and Born charges with their ground state (20 atoms, 16 k-points, spin-polarised): 8.8 min on 16 vCPUs (AMD EPYC).", "Our DFT code, PBEsol+U single point, 4 runs (20 atoms, spin-polarised): from 14 s (24 k-points, light settings) to 32 s (36 k-points) on 4 vCPUs (Intel Xeon), summing to 89 s.", "Our DFT code, PBEsol+U search for the lowest filling of the orbitals, 2 runs (20 atoms, 12 k-points, spin-polarised, light settings): 12 to 15 s each on 4 vCPUs (Intel Xeon).", "Our DFT code, PBEsol+U relaxation, 2 runs (20 atoms, spin-polarised): 46 s (180 k-points, 2 steps) and 69 s (36 k-points, 9 steps) on 16 vCPUs (Intel Xeon).", "Our DFT code, PBEsol+U single point with band energies, 3 runs (20 atoms, 180 k-points, spin-polarised): from 30 s (bands at 69 k-points) to 41 s (bands at 22 k-points) on 16 vCPUs (Intel Xeon), summing to 1.7 min.", "Our DFT code, PBEsol+U DFPT Γ-point phonons, permittivity and Born charges with their ground state (20 atoms, 72 k-points, 288-point k-mesh for the field's response in a reduced basis, spin-polarised): 30 min on 16 vCPUs (Intel Xeon).", "Together these used 21 vCPU-hours."]}}